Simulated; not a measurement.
{"formula": "InGa3Se4", "space_group": "P6_3mc", "property": "infrared spectrum", "method": {"name": "r²SCAN+rVV10, from the harmonic vibrations at Γ and the Born charges, with the response to a field in r²SCAN", "program": "dft", "known_error": "In our tests of r²SCAN on 200 measured infrared and Raman lines of 41 crystals, half of the frequencies were within 1.6% and nine in ten within 7%, soft ones worst, but no intensity was compared with a measurement."}, "notes": ["By symmetry, the optical modes are 8E2, seen in Raman spectra alone; 7A1 + 7E1, seen in both Raman and infrared spectra; and 8B1, seen in neither.", "Only a few kinds of bond are examined in naming a mode's motion, so it may also stretch others.", "The lines are at their harmonic, transverse frequencies. Stability away from Γ wasn't calculated. Intensities are areas, averaged over directions and for a mole of the formula as it's written. A relative one has the largest as 100, and is null where symmetry forbids the line. Brackets give the direction of the field that is absorbed. Only the main shares of the kinetic energy are given.", "The remaining notes are on the crystal's structure and ground state.", "The gap in r²SCAN+rVV10 is typically 20 to 30% too narrow, by our tests."], "caution": "Some of these results are doubtful; see the notes after them.", "structure": {"cell": {"a": 3.814, "c": 32.636}, "sites": [["In", "2a", 0, 0, 0], ["Ga", "2a", 0, 0, 0.08], ["Ga", "2b", "1/3", "2/3", 0.249], ["Ga", "2b", "1/3", "2/3", 0.3236], ["Se", "2a", 0, 0, 0.2143], ["Se", "2a", 0, 0, 0.3581], ["Se", "2b", "1/3", "2/3", 0.4577], ["Se", "2b", "1/3", "2/3", 0.6148]], "relaxed_in": "r²SCAN+rVV10", "starting_structure": "a calculated one, made by putting other elements into a structure from the Materials Project or the Crystallography Open Database and relaxing it with the learned potential PET-OMat"}, "values": {"infrared_active_lines": 14, "strongest_line_cm-1": 208, "its_intensity_km_per_mol": 461, "total_intensity_km_per_mol": 1116, "highest_polar_longitudinal_frequency_cm-1": 303, "lines": [{"frequency_cm-1": 12, "symmetry": "E2", "relative_intensity": null, "raman_active": true, "kinetic_energy": "Se 47%, In 28%, Ga 25%"}, {"frequency_cm-1": 13, "symmetry": "E2", "relative_intensity": null, "raman_active": true, "kinetic_energy": "Se 51%, Ga 42%"}, {"frequency_cm-1": 18, "symmetry": "E1 (⊥ c)", "relative_intensity": 0, "raman_active": true, "kinetic_energy": "Se 49%, Ga 34%, In 17%"}, {"frequency_cm-1": 23, "symmetry": "B1", "relative_intensity": null, "raman_active": false, "kinetic_energy": "Se 46%, In 33%, Ga 22%"}, {"frequency_cm-1": 25, "symmetry": "B1", "relative_intensity": null, "raman_active": false, "kinetic_energy": "Se 52%, Ga 46%"}, {"frequency_cm-1": 35, "symmetry": "A1 (∥ c)", "relative_intensity": 0, "raman_active": true, "kinetic_energy": "Se 48%, Ga 35%, In 16%"}, {"frequency_cm-1": 48, "symmetry": "E1 (⊥ c)", "relative_intensity": 0, "raman_active": true, "kinetic_energy": "Se 47%, Ga 28%, In 25%"}, {"frequency_cm-1": 48, "symmetry": "E2", "relative_intensity": null, "raman_active": true, "kinetic_energy": "Se 46%, Ga 28%, In 26%"}, {"frequency_cm-1": 58, "symmetry": "E2", "relative_intensity": null, "raman_active": true, "kinetic_energy": "Se 52%, Ga 48%"}, {"frequency_cm-1": 58, "symmetry": "E1 (⊥ c)", "relative_intensity": 0, "raman_active": true, "kinetic_energy": "Se 52%, Ga 47%"}, {"frequency_cm-1": 121, "symmetry": "A1 (∥ c)", "relative_intensity": 0, "raman_active": true, "kinetic_energy": "Se 78%"}, {"frequency_cm-1": 122, "symmetry": "B1", "relative_intensity": null, "raman_active": false, "kinetic_energy": "Se 76%"}, {"frequency_cm-1": 130, "symmetry": "B1", "relative_intensity": null, "raman_active": false, "kinetic_energy": "Se 86%"}, {"frequency_cm-1": 131, "symmetry": "A1 (∥ c)", "relative_intensity": 0, "raman_active": true, "kinetic_energy": "Se 85%"}, {"frequency_cm-1": 183, "symmetry": "E1 (⊥ c)", "relative_intensity": 35, "raman_active": true, "kinetic_energy": "Se 60%, In 39%", "motion": "stretches In–Se"}, {"frequency_cm-1": 183, "symmetry": "E2", "relative_intensity": null, "raman_active": true, "kinetic_energy": "Se 60%, In 39%", "motion": "stretches In–Se"}, {"frequency_cm-1": 202, "symmetry": "E2", "relative_intensity": null, "raman_active": true, "kinetic_energy": "Ga 53%, Se 47%", "motion": "stretches Ga–Se"}, {"frequency_cm-1": 202, "symmetry": "E1 (⊥ c)", "relative_intensity": 5, "raman_active": true, "kinetic_energy": "Ga 53%, Se 47%", "motion": "stretches Ga–Se"}, {"frequency_cm-1": 204, "symmetry": "E1 (⊥ c)", "relative_intensity": 83, "raman_active": true, "kinetic_energy": "Ga 52%, Se 48%", "motion": "stretches Ga–Se"}, {"frequency_cm-1": 204, "symmetry": "E2", "relative_intensity": null, "raman_active": true, "kinetic_energy": "Ga 52%, Se 48%", "motion": "stretches Ga–Se"}, {"frequency_cm-1": 208, "symmetry": "E1 (⊥ c)", "relative_intensity": 100, "raman_active": true, "kinetic_energy": "Ga 53%, Se 47%", "motion": "stretches Ga–Se"}, {"frequency_cm-1": 208, "symmetry": "E2", "relative_intensity": null, "raman_active": true, "kinetic_energy": "Ga 53%, Se 47%", "motion": "stretches Ga–Se"}, {"frequency_cm-1": 223, "symmetry": "A1 (∥ c)", "relative_intensity": 14, "raman_active": true, "kinetic_energy": "Se 55%, In 30%, Ga 15%", "motion": "stretches In–Se"}, {"frequency_cm-1": 228, "symmetry": "B1", "relative_intensity": null, "raman_active": false, "kinetic_energy": "Se 56%, In 35%", "motion": "stretches In–Se"}, {"frequency_cm-1": 236, "symmetry": "A1 (∥ c)", "relative_intensity": 4, "raman_active": true, "kinetic_energy": "Se 49%, Ga 47%", "motion": "stretches Ga–Se"}, {"frequency_cm-1": 239, "symmetry": "B1", "relative_intensity": null, "raman_active": false, "kinetic_energy": "Ga 52%, Se 48%", "motion": "stretches Ga–Se"}, {"frequency_cm-1": 276, "symmetry": "A1 (∥ c)", "relative_intensity": 0, "raman_active": true, "kinetic_energy": "Ga 59%, Se 23%, In 19%"}, {"frequency_cm-1": 276, "symmetry": "B1", "relative_intensity": null, "raman_active": false, "kinetic_energy": "Ga 60%, Se 23%, In 18%"}, {"frequency_cm-1": 303, "symmetry": "B1", "relative_intensity": null, "raman_active": false, "kinetic_energy": "Ga 86%", "motion": "stretches Ga–Se"}, {"frequency_cm-1": 303, "symmetry": "A1 (∥ c)", "relative_intensity": 0, "raman_active": true, "kinetic_energy": "Ga 86%", "motion": "stretches Ga–Se"}]}, "ground_state": {"method": "r²SCAN+rVV10", "program": "dft", "energy_above_hull_meV_per_atom": 19, "magnetic_order": "none"}, "notes_on_the_results": {"notes": ["The second strongest line, at 204 cm⁻¹, is 83% as strong as the strongest, so a small error could make them change places.", "The Born charges, as means over directions and each element's atoms, are 1.88 for In, 1.81 for Ga and −1.83 for Se. A line's dipole needn't follow from the mean Born charges, since their principal values run from 0.97 to 2.33 for In, from 0.90 to 2.29 for Ga and from −2.31 to −0.89 for Se.", "The lowest vibration at Γ, at 12 cm⁻¹, is too near zero to tell whether the crystal would distort."]}, "run_times": {"this_property": ["r²SCAN+rVV10 finite-difference Γ-point phonons with their ground state (16 atoms, 64 k-points): 5.6 min on 4 vCPUs (Intel Xeon 6975P-C).", "r²SCAN DFPT permittivity and Born charges with their ground state (16 atoms, 64 k-points, 128-point k-mesh for the density and further k-points of its own for the field's response): 9.0 min on 4 vCPUs (Intel Xeon Platinum 8175M).", "Together these used 59 vCPU-minutes."]}}